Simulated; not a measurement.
{"material": "amorphous Y₀.₇Ta₀.₃O₁.₃₁N₀.₃₃ on monolayer MoS₂", "family": "amorphous insulators on monolayer channels", "design": {"channel": "MoS2", "host": "Y", "guest": "Ta", "share": 0.3, "nitrogen": 0.2}, "what": "one periodic stack of amorphous Y₀.₇Ta₀.₃O₁.₃₁N₀.₃₃ and monolayer MoS₂, with two interfaces", "formula": "Mo12Ta12Y28H8N14O55S24", "method": "A stack is periodic, with one perfect trigonal prismatic sheet of 12 formula units between the two faces of a film of the insulator. The film was melted and quenched alone by the learned potential PET-MAD, with every mass set to 25 u, and four hydrogens on each face, which extra anions balance (two H₂O in an oxide). Restraints kept it within 21 Å, the anions apart, and each hydrogen on an anion near its face. That potential, with D3's dispersion, laid the sheet on the film and set the stack's height. Then r²SCAN+rVV10 relaxed its atoms for up to about eight steps at Γ, and r²SCAN at one other k-point lined up the sheet and the film's middle by the potentials at their atoms. The insulator's edges are medians over 6 cells of the glass alone, which PET-MAD quenched and r²SCAN relaxed. They are from PBE0 with 1/ε∞ of exact exchange, in one snapshot of PET-MAD's zero-point and 300 K vibrations. The sheet is cut from the 2H crystal, as r²SCAN+rVV10 relaxes that. Its edges are the free sheet's in HSE06, each moved as spin–orbit coupling moves r²SCAN's. The code is our DFT code, but for the crystal, the spin–orbit shifts and the glass's ε∞, which are VASP's.", "check_against_measurements": {"summary": "This method failed its check, against 20 barriers for holes by photoemission on MoS₂ and WS₂ of one or more layers. A change of insulator was 1.31 eV off (root mean square), where 0.5 was allowed and predicting no change gives 1.28. The values were 1.0 eV off, and the worst, one each of TiO₂ and ZnO, 2.5 eV. Three changes of channel on silica were 0.95 eV off, against 0.57. Six conduction edges by internal photoemission were from 0.4 eV too low to 1.4 eV too high. These figures are from before hydrogen was tethered to the anions in the melt. The channel's gap, which the barrier for electrons subtracts, is unchecked, as are the density, the permittivity and the bonds.", "properties": {}}, "caveats": ["The barriers rest on the dipoles of the film's faces, which the potential and the assumed amount of hydrogen set, and the standard errors leave that out. The potential feels no long-range field, and nothing keeps a film unpolarised. So a stack's barriers are for the film's middle, between faces whose own can differ by 2 eV. An insulator that is grown on a sheet may meet it quite differently, and its screening of the sheet's gap isn't included.", "A stack has a gap if r²SCAN gives it over 0.3 eV at its one k-point. The others are averaged in, and the mean is unsound if they are the majority.", "By our own rule, a cell is partly crystallised if its cations' strongest Bragg peak is over half a perfect crystal's. Glassy ones have 0.15 to 0.4 of it, and some lie between.", "The hybrid's gaps of these glasses can miss those of real films by about 2 eV either way. Silica's is 9.9 eV against a measured 8.9 (Afanas'ev and Stesmans, 2000).", "The quick quench leaves defects in some films, such as molecules of water, or silicon with under four anions."], "this_stack": {"electron_barrier_ev": 3.698, "hole_barrier_ev": -0.866, "r2scan_gap_at_one_k_point_ev": 0.134}, "mean_of_all_stacks": {"electron_barrier_ev": 3.009, "hole_barrier_ev": -0.177, "percent_with_a_gap": 86.667}, "partly_crystallised": false, "strongest_bragg_peak_of_the_cations": 0.302, "closest_pair_across_without_hydrogen": {"atoms": "S–O", "angstrom": 3.06}, "hydrogens_on_no_anion": 0, "oxygens_with_two_or_more_hydrogens": 1, "quench_ps": 14.4, "structure_from_learned_potential": {"lattice_angstrom": [[11.0, 0.0, 0.0], [-5.5, 9.526, 0.0], [0.0, 0.0, 26.01]], "sites_fractional": [["Mo", 0.1725, 0.666, 0.051], ["S", 0.8404, 0.3345, 0.9911], ["S", 0.84, 0.3337, 0.1104], ["Mo", 0.3401, 0.9996, 0.0505], ["S", 0.0059, 0.6661, 0.9911], ["S", 0.0056, 0.6663, 0.1108], ["Mo", 0.1722, 0.1681, 0.0509], ["S", 0.8392, 0.8333, 0.9906], ["S", 0.8385, 0.8335, 0.1104], ["Mo", 0.3398, 0.5016, 0.0506], ["S", 0.0058, 0.1675, 0.9909], ["S", 0.0056, 0.1672, 0.1105], ["Mo", 0.5086, 0.834, 0.0509], ["S", 0.1727, 0.5002, 0.991], ["S", 0.1729, 0.5002, 0.1106], ["Mo", 0.5071, 0.3347, 0.0502], ["S", 0.1706, 0.9999, 0.9921], ["S", 0.1718, 0.9996, 0.11], ["Mo", 0.6727, 0.6667, 0.0505], ["S", 0.3401, 0.3355, 0.9912], ["S", 0.34, 0.3353, 0.1101], ["Mo", 0.8393, 0.0002, 0.0505], ["S", 0.507, 0.6673, 0.9909], ["S", 0.5068, 0.6673, 0.1105], ["Mo", 0.6749, 0.1668, 0.0502], ["S", 0.3417, 0.8319, 0.9919], ["S", 0.3405, 0.8339, 0.1105], ["Mo", 0.8396, 0.4999, 0.0508], ["S", 0.5067, 0.1668, 0.9907], ["S", 0.5085, 0.1678, 0.1089], ["Mo", 0.0041, 0.8315, 0.0509], ["S", 0.6739, 0.5008, 0.9908], ["S", 0.6729, 0.5005, 0.1104], ["Mo", 0.0063, 0.3338, 0.0507], ["S", 0.6738, 0.0002, 0.9907], ["S", 0.6742, 0.001, 0.1104], ["N", 0.4341, 0.3857, 0.4249], ["Ta", 0.4468, 0.1052, 0.7423], ["N", 0.1154, 0.3555, 0.6053], ["O", 0.8608, 0.2165, 0.8065], ["Y", 0.5112, 0.5029, 0.5145], ["O", 0.2375, 0.1735, 0.883], ["O", 0.4755, 0.9725, 0.7812], ["O", 0.9781, 0.5249, 0.3138], ["Y", 0.9386, 0.6054, 0.539], ["Ta", 0.1533, 0.5753, 0.3391], ["Y", 0.815, 0.7045, 0.4318], ["O", 0.5444, 0.2637, 0.7898], ["N", 0.1921, 0.1969, 0.4979], ["Ta", 0.8278, 0.1991, 0.5479], ["Y", 0.5577, 0.4426, 0.66], ["O", 0.4483, 0.543, 0.6937], ["Y", 0.2667, 0.18, 0.5797], ["Y", 0.4691, 0.0775, 0.4964], ["O", 0.4713, 0.018, 0.3047], ["N", 0.168, 0.6372, 0.575], ["Y", 0.4349, 0.4811, 0.3462], ["Y", 0.111, 0.0004, 0.7182], ["Y", 0.7552, 0.6711, 0.7771], ["Y", 0.3874, 0.1619, 0.296], ["N", 0.2329, 0.639, 0.7819], ["O", 0.0663, 0.1469, 0.4102], ["O", 0.3121, 0.0616, 0.4291], ["O", 0.8861, 0.8544, 0.8376], ["Y", 0.6573, 0.11, 0.3563], ["N", 0.9927, 0.4153, 0.7308], ["O", 0.8816, 0.2478, 0.3565], ["O", 0.0017, 0.8224, 0.3728], ["Y", 0.9971, 0.4609, 0.6466], ["O", 0.6274, 0.0731, 0.5464], ["Y", 0.5967, 0.0887, 0.6368], ["Ta", 0.6004, 0.3406, 0.4216], ["O", 0.7235, 0.9825, 0.6672], ["O", 0.9102, 0.8096, 0.7167], ["O", 0.1368, 0.8269, 0.7914], ["Ta", 0.1476, 0.467, 0.5472], ["O", 0.5461, 0.5262, 0.8113], ["O", 0.9419, 0.007, 0.2986], ["Y", 0.1873, 0.8116, 0.4193], ["O", 0.6387, 0.9188, 0.3814], ["O", 0.3838, 0.6371, 0.3742], ["N", 0.9106, 0.0741, 0.5563], ["O", 0.2727, 0.2347, 0.3462], ["O", 0.3278, 0.544, 0.5147], ["O", 0.8343, 0.5081, 0.6191], ["N", 0.7855, 0.4839, 0.4155], ["O", 0.229, 0.3669, 0.7941], ["O", 0.8789, 0.7104, 0.2706], ["Ta", 0.0345, 0.2936, 0.7708], ["O", 0.2965, 0.9707, 0.6981], ["O", 0.5952, 0.708, 0.4594], ["O", 0.6419, 0.1877, 0.4318], ["N", 0.4037, 0.8485, 0.4624], ["O", 0.5832, 0.2842, 0.3472], ["O", 0.7144, 0.679, 0.6372], ["O", 0.3417, 0.027, 0.5681], ["O", 0.9004, 0.566, 0.7988], ["O", 0.9004, 0.8999, 0.4788], ["O", 0.4475, 0.3824, 0.5861], ["O", 0.4936, 0.2208, 0.6788], ["O", 0.2272, 0.8802, 0.8917], ["O", 0.6281, 0.7828, 0.7493], ["Y", 0.387, 0.311, 0.823], ["O", 0.1821, 0.9732, 0.2793], ["O", 0.1296, 0.0884, 0.6441], ["Y", 0.9072, 0.3682, 0.4295], ["Y", 0.4151, 0.7671, 0.5448], ["Y", 0.0497, 0.2124, 0.3326], ["N", 0.9887, 0.7927, 0.5983], ["Y", 0.4143, 0.5964, 0.7728], ["Ta", 0.2647, 0.2044, 0.4273], ["Y", 0.9581, 0.1381, 0.6447], ["N", 0.9851, 0.129, 0.7332], ["O", 0.6632, 0.6054, 0.3604], ["Y", 0.8014, 0.8128, 0.5596], ["Ta", 0.5019, 0.7776, 0.4204], ["O", 0.748, 0.6211, 0.516], ["Y", 0.5676, 0.7542, 0.6587], ["O", 0.7376, 0.5165, 0.7162], ["O", 0.2447, 0.7702, 0.3392], ["N", 0.9522, 0.397, 0.5184], ["O", 0.5484, 0.3059, 0.4947], ["O", 0.6475, 0.1475, 0.7212], ["Y", 0.7658, 0.518, 0.3176], ["Y", 0.7285, 0.011, 0.7523], ["O", 0.2746, 0.1068, 0.7807], ["Ta", 0.0005, 0.8754, 0.3038], ["Y", 0.1185, 0.9606, 0.8472], ["Ta", 0.8908, 0.6832, 0.657], ["Ta", 0.0739, 0.6427, 0.7585], ["Ta", 0.9849, 0.0915, 0.4846], ["N", 0.0656, 0.6791, 0.6851], ["O", 0.1115, 0.5531, 0.409], ["Y", 0.7682, 0.3572, 0.7646], ["O", 0.4672, 0.7332, 0.8521], ["O", 0.5771, 0.733, 0.5699], ["O", 0.8676, 0.1633, 0.4658], ["O", 0.4389, 0.8547, 0.6264], ["Y", 0.3335, 0.8173, 0.8331], ["Y", 0.224, 0.8424, 0.625], ["O", 0.0193, 0.7244, 0.4701], ["O", 0.359, 0.1598, 0.2085], ["O", 0.5261, 0.4103, 0.2747], ["N", 0.8237, 0.2394, 0.6177], ["O", 0.2017, 0.439, 0.313], ["H", 0.5174, 0.4401, 0.2407], ["H", 0.4237, 0.1799, 0.1798], ["H", 0.3952, 0.9206, 0.3085], ["H", 0.2746, 0.073, 0.1995], ["H", 0.5092, 0.7083, 0.8793], ["H", 0.2555, 0.9026, 0.927], ["H", 0.8315, 0.8615, 0.8653], ["H", 0.2296, 0.1986, 0.9179]]}, "structure_after_r2scan": {"lattice_angstrom": [[11.0, 0.0, 0.0], [-5.5, 9.526, 0.0], [0.0, 0.0, 26.01]], "sites_fractional": [["Mo", 0.1834, 0.667, 0.0527], ["S", 0.8513, 0.334, 0.9922], ["S", 0.8504, 0.3334, 0.1124], ["Mo", 0.3498, 0.9995, 0.0524], ["S", 0.017, 0.6666, 0.9923], ["S", 0.0164, 0.6663, 0.1127], ["Mo", 0.1838, 0.1678, 0.0531], ["S", 0.8498, 0.8331, 0.9924], ["S", 0.85, 0.8333, 0.1127], ["Mo", 0.3506, 0.5015, 0.0528], ["S", 0.0175, 0.1674, 0.9927], ["S", 0.0169, 0.1673, 0.1128], ["Mo", 0.5179, 0.834, 0.0529], ["S", 0.184, 0.5008, 0.9926], ["S", 0.1835, 0.5006, 0.1127], ["Mo", 0.5173, 0.3343, 0.0524], ["S", 0.1817, 0.0005, 0.9936], ["S", 0.1816, 0.9984, 0.1122], ["Mo", 0.6835, 0.6668, 0.0526], ["S", 0.3508, 0.3354, 0.9931], ["S", 0.3512, 0.335, 0.1128], ["Mo", 0.8507, 0.0003, 0.0525], ["S", 0.5172, 0.6674, 0.9926], ["S", 0.5176, 0.6675, 0.1129], ["Mo", 0.6849, 0.1668, 0.052], ["S", 0.3515, 0.8327, 0.993], ["S", 0.3504, 0.8337, 0.1128], ["Mo", 0.8504, 0.5001, 0.0524], ["S", 0.5168, 0.1668, 0.9922], ["S", 0.5188, 0.167, 0.1113], ["Mo", 0.0157, 0.8321, 0.0525], ["S", 0.6838, 0.5006, 0.9924], ["S", 0.6838, 0.5002, 0.1126], ["Mo", 0.0174, 0.3341, 0.0525], ["S", 0.6842, 0.9996, 0.9923], ["S", 0.6849, 0.0011, 0.1125], ["N", 0.4333, 0.387, 0.4247], ["Ta", 0.4439, 0.1041, 0.7409], ["N", 0.1088, 0.3579, 0.6049], ["O", 0.8546, 0.2179, 0.8063], ["Y", 0.5076, 0.5032, 0.5143], ["O", 0.2388, 0.1707, 0.8839], ["O", 0.4736, 0.9711, 0.7796], ["O", 0.9743, 0.526, 0.3135], ["Y", 0.9343, 0.6069, 0.538], ["Ta", 0.1499, 0.5757, 0.3387], ["Y", 0.8114, 0.7068, 0.4312], ["O", 0.5374, 0.2609, 0.7896], ["N", 0.1922, 0.1846, 0.4979], ["Ta", 0.8217, 0.1969, 0.5461], ["Y", 0.5594, 0.4442, 0.6583], ["O", 0.4485, 0.5411, 0.6935], ["Y", 0.2684, 0.18, 0.5806], ["Y", 0.4643, 0.0765, 0.4955], ["O", 0.4706, 0.0211, 0.3029], ["N", 0.1627, 0.6381, 0.574], ["Y", 0.4316, 0.4834, 0.3462], ["Y", 0.1079, 0.0046, 0.7168], ["Y", 0.7521, 0.671, 0.776], ["Y", 0.3865, 0.1654, 0.2983], ["N", 0.2299, 0.6366, 0.7794], ["O", 0.0691, 0.1624, 0.4113], ["O", 0.3138, 0.0637, 0.4245], ["O", 0.8865, 0.8547, 0.8371], ["Y", 0.6552, 0.1104, 0.3561], ["N", 0.9835, 0.4152, 0.7302], ["O", 0.8786, 0.2483, 0.3565], ["O", 0.9989, 0.824, 0.371], ["Y", 0.9894, 0.4589, 0.6454], ["O", 0.6223, 0.0673, 0.5439], ["Y", 0.589, 0.0869, 0.6346], ["Ta", 0.5975, 0.3403, 0.422], ["O", 0.7171, 0.9815, 0.6662], ["O", 0.909, 0.8119, 0.7167], ["O", 0.1343, 0.8198, 0.7926], ["Ta", 0.141, 0.4681, 0.5464], ["O", 0.5416, 0.527, 0.8125], ["O", 0.9412, 0.0075, 0.2982], ["Y", 0.1831, 0.8112, 0.4181], ["O", 0.6315, 0.9171, 0.3796], ["O", 0.3753, 0.6348, 0.3744], ["N", 0.9064, 0.074, 0.5558], ["O", 0.2694, 0.2364, 0.3457], ["O", 0.3221, 0.5425, 0.5143], ["O", 0.8271, 0.5103, 0.6186], ["N", 0.7811, 0.4848, 0.4155], ["O", 0.2231, 0.3628, 0.7934], ["O", 0.8751, 0.7112, 0.2691], ["Ta", 0.028, 0.2946, 0.7704], ["O", 0.2916, 0.97, 0.6979], ["O", 0.5894, 0.7116, 0.4602], ["O", 0.6417, 0.1894, 0.4318], ["N", 0.3978, 0.8486, 0.4609], ["O", 0.5813, 0.2854, 0.3472], ["O", 0.7136, 0.6835, 0.6376], ["O", 0.3471, 0.0303, 0.5698], ["O", 0.8958, 0.5648, 0.7992], ["O", 0.8972, 0.9019, 0.4774], ["O", 0.4458, 0.3849, 0.5854], ["O", 0.488, 0.2217, 0.6778], ["O", 0.2442, 0.8979, 0.8914], ["O", 0.6239, 0.783, 0.7497], ["Y", 0.3826, 0.3106, 0.822], ["O", 0.1799, 0.9726, 0.2757], ["O", 0.1269, 0.0945, 0.6439], ["Y", 0.9036, 0.369, 0.4296], ["Y", 0.4139, 0.7666, 0.5438], ["Y", 0.0465, 0.214, 0.3322], ["N", 0.9876, 0.7963, 0.598], ["Y", 0.4102, 0.5942, 0.771], ["Ta", 0.2633, 0.2055, 0.4269], ["Y", 0.9517, 0.1388, 0.6437], ["N", 0.978, 0.1307, 0.7327], ["O", 0.6599, 0.6086, 0.3592], ["Y", 0.7968, 0.8138, 0.5596], ["Ta", 0.4961, 0.7775, 0.4196], ["O", 0.7449, 0.6245, 0.5152], ["Y", 0.5627, 0.7534, 0.6581], ["O", 0.7335, 0.5168, 0.7166], ["O", 0.2406, 0.7706, 0.3375], ["N", 0.9454, 0.3989, 0.5187], ["O", 0.5462, 0.3054, 0.495], ["O", 0.6417, 0.148, 0.7196], ["Y", 0.7629, 0.5192, 0.3176], ["Y", 0.7225, 0.0117, 0.7509], ["O", 0.2685, 0.1038, 0.7806], ["Ta", 0.9985, 0.8754, 0.302], ["Y", 0.119, 0.9596, 0.8442], ["Ta", 0.89, 0.6868, 0.6564], ["Ta", 0.0677, 0.6361, 0.7574], ["Ta", 0.9848, 0.0923, 0.4851], ["N", 0.0609, 0.6786, 0.6846], ["O", 0.1062, 0.5547, 0.4084], ["Y", 0.7617, 0.3575, 0.7648], ["O", 0.4601, 0.7286, 0.8533], ["O", 0.5717, 0.7274, 0.57], ["O", 0.8691, 0.1675, 0.4665], ["O", 0.4345, 0.8512, 0.625], ["Y", 0.3318, 0.8147, 0.8311], ["Y", 0.2213, 0.84, 0.625], ["O", 0.014, 0.7251, 0.4684], ["O", 0.3471, 0.1437, 0.2095], ["O", 0.5218, 0.408, 0.2744], ["N", 0.8157, 0.2383, 0.6157], ["O", 0.1973, 0.4396, 0.3115], ["H", 0.5121, 0.4372, 0.2405], ["H", 0.4066, 0.1295, 0.1857], ["H", 0.3956, 0.9231, 0.3065], ["H", 0.2647, 0.0509, 0.2181], ["H", 0.5135, 0.6917, 0.8693], ["H", 0.2978, 0.9601, 0.9189], ["H", 0.8277, 0.8695, 0.8607], ["H", 0.2145, 0.2002, 0.9151]]}, "definitions": "The barrier for holes is the channel's valence edge less the insulator's, and that for electrons is the insulator's conduction edge less the channel's. By our own rule, the glass's valence edge passes over one filled level for every 20 anions, which in oxides usually puts it 0.2 to 0.7 eV under the highest, and with nitrogen can put it further. Its conduction edge passes over up to as many empty levels that are spread over fewer than ten atoms.", "run_times": ["r²SCAN and HSE06 on the channel in our DFT code, 2 runs (3 to 12 atoms): 8 to 30 s each on 16 vCPUs (AMD EPYC, Intel Xeon).", "melt, quench and vibrations of the glass with PET-MAD, 6 runs (95 atoms): 1,697 to 2,143 s each on 4 vCPUs (AMD EPYC).", "r²SCAN relaxation of the glass in our DFT code, 6 runs (95 atoms): 144 to 539 s each on 16 vCPUs (AMD EPYC, Intel Xeon).", "levels of the glass in our DFT code, once with HSE06 and twice with dielectric-dependent PBE0, 6 runs (95 atoms): 181 to 455 s each on 16 vCPUs (AMD EPYC, Intel Xeon).", "melt and quench of the film with PET-MAD, 16 runs (117 atoms): 1,217 to 2,464 s each on 4 vCPUs (AMD EPYC).", "relaxation of the sheet on the film with PET-MAD and D3, 16 runs (153 atoms): 369 to 781 s each on 4 vCPUs (AMD EPYC).", "r²SCAN+rVV10 relaxation of the stack in our DFT code, 15 runs (153 atoms): 61 to 150 s each on 16 vCPUs (AMD EPYC, Intel Xeon).", "r²SCAN+rVV10 relaxation of the stack in our DFT code, with no result as it stopped with an error, 2 runs: 111 to 113 s each on 16 vCPUs (AMD EPYC)."]}